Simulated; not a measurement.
{"formula": "C19H17BrO2", "space_group": "P2_1", "property": "band gap", "method": {"name": "HSE06, without phonons or spin–orbit coupling, but for the values that name the coupling", "program": "dft", "known_error": "In our tests on crystals of molecules or rare-gas atoms, HSE06's gap was 2 to 4.6 eV narrower than our G₀W₀'s and 3.8 narrower than one measured band gap, though 0.3 above one edge of absorption."}, "notes": ["Coordinates of k are in the reciprocal axes of the conventional cell."], "values": {"band_gap_eV": 4.14, "gap_type": "indirect", "valence_top_at": "zone-boundary point k = (0.5, 0.5, −0.5)", "conduction_bottom_at": "zone-boundary point k = (0, 0, 0.5)", "least_direct_gap_eV": 4.18, "least_direct_gap_at": "zone-boundary point k = (0, 0, 0.5)", "band_gap_with_spin_orbit_eV": 4.14}, "structure": {"cell": {"a": 5.626, "b": 8.278, "c": 16.476, "beta": 95.88}, "sites": [["C", "2a", 0.0385, 0, 0.1446], ["C", "2a", 0.0302, 0.9722, 0.4345], ["C", "2a", 0.06, 0.3622, 0.2403], ["C", "2a", 0.0268, 0.7373, 0.7135], ["C", "2a", 0.0827, 0.0724, 0.0715], ["C", "2a", 0.0507, 0.0119, 0.7642], ["C", "2a", 0.0959, 0.0826, 0.2917], ["C", "2a", 0.0814, 0.5594, 0.9974], ["C", "2a", 0.1199, 0.9732, 0.3528], ["C", "2a", 0.1932, 0.3659, 0.5659], ["C", "2a", 0.2129, 0.0176, 0.22], ["C", "2a", 0.1734, 0.4142, 0.8513], ["C", "2a", 0.2501, 0.8337, 0.325], ["C", "2a", 0.2326, 0.7649, 0.674], ["C", "2a", 0.2531, 0.0384, 0.7242], ["C", "2a", 0.3086, 0.3783, 0.4867], ["C", "2a", 0.289, 0.4714, 0.992], ["C", "2a", 0.3378, 0.3981, 0.9196], ["C", "2a", 0.3446, 0.9144, 0.6796], ["H", "2a", 0.0098, 0.595, 0.5468], ["H", "2a", 0.0236, 0.608, 0.2015], ["H", "2a", 0.0461, 0.6162, 0.0541], ["H", "2a", 0.1452, 0.2407, 0.5781], ["H", "2a", 0.1693, 0.9246, 0.4795], ["H", "2a", 0.1796, 0.3525, 0.4341], ["H", "2a", 0.2463, 0.1401, 0.0678], ["H", "2a", 0.2189, 0.3439, 0.2095], ["H", "2a", 0.2127, 0.3605, 0.7942], ["H", "2a", 0.3211, 0.4018, 0.6172], ["H", "2a", 0.3655, 0.0914, 0.2061], ["H", "2a", 0.3071, 0.6682, 0.6402], ["H", "2a", 0.3763, 0.5001, 0.478], ["H", "2a", 0.3445, 0.1537, 0.7277], ["H", "2a", 0.4568, 0.2931, 0.4865], ["H", "2a", 0.5043, 0.9362, 0.6499], ["H", "2a", 0.5014, 0.3306, 0.9163], ["O", "2a", 0.306, 0.8619, 0.2468], ["O", "2a", 0.3077, 0.7101, 0.3604], ["Br", "2a", 0.4857, 0.9523, 0.9142]], "relaxed_in": "r²SCAN+rVV10", "starting_structure": "a measured one from the Crystallography Open Database"}, "ground_state": {"method": "r²SCAN+rVV10", "program": "dft", "energy_above_hull_meV_per_atom": 176, "band_gap_eV": 3.4, "magnetic_order": "none"}, "notes_on_the_results": {"notes": ["Spin–orbit coupling doesn't change the gap in r²SCAN on this structure, and so is taken not to change HSE06's.", "The remaining notes are on the crystal's structure and ground state.", "Its volume ends 8% smaller than in the measured structure from which it began. The calculation leaves out thermal and zero-point expansion."]}, "run_times": {"this_property": ["HSE06 single point with band energies (78 atoms, 8 k-points, bands at 4 k-points): 31 s on 32 vCPUs (Intel Xeon).", "r²SCAN single point, 2 runs (78 atoms): 9 s (12 k-points) and 40 s (60 k-points) on 16 vCPUs (AMD EPYC).", "r²SCAN single point with band energies, 3 runs (78 atoms, 12 k-points): from 20 s (bands at 8 k-points) to 52 s (bands at 57 k-points) on 16 vCPUs, summing to 1.9 min.", "r²SCAN+SOC single point with band energies (78 atoms, 12 k-points, with a search for the band edges over many further k-points): 3.5 min on 16 vCPUs (AMD EPYC).", "Together these used 1.9 vCPU-hours.", "Of these, the runs added for a study of the band edges with spin–orbit coupling (methods run: r²SCAN, r²SCAN+SOC) used 1.7 vCPU-hours.", "A calculation may also rest on runs that weren't added for it."]}}